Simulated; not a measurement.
{"formula": "KTl2BS3", "space_group": "P2_1/m", "property": "band gap", "method": {"name": "HSE06, without phonons or spin–orbit coupling, but for the values that name the coupling", "program": "dft", "known_error": "In our tests on 56 compounds of Tl, Pb or Bi, HSE06 without spin–orbit coupling missed the measured gap by 0.5 eV on average, and was usually too wide."}, "notes": ["The change that spin–orbit coupling makes to the gap is from HSE06 made self-consistent with it.", "In our tests on 16 gaps under 4 eV, HSE06 with the coupling was 0.2 eV narrower than measured on average, and it can be 1 eV narrower in an ionic crystal.", "Coordinates of k are in the reciprocal axes of the conventional cell."], "structure": {"cell": {"a": 5.5, "b": 9.562, "c": 6.628, "beta": 96.9}, "sites": [["K", "2e", 0.2031, 0.25, 0.0495], ["Tl", "4f", 0.257, 0.5494, 0.6594], ["B", "2e", 0.6038, 0.25, 0.7395], ["S", "2e", 0.3298, 0.25, 0.5512], ["S", "4f", 0.2678, 0.5844, 0.1661]], "relaxed_in": "r²SCAN+rVV10", "starting_structure": "a calculated one, made by putting other elements into a structure from the Materials Project or the Crystallography Open Database and relaxing it with the learned potential PET-OMat"}, "values": {"band_gap_eV": 1.91, "gap_type": "direct", "valence_top_at": "zone-boundary point k = (0, 0, 0.5)", "conduction_bottom_at": "zone-boundary point k = (0, 0, 0.5)", "least_direct_gap_eV": 1.91, "band_gap_with_spin_orbit_eV": 1.67, "least_direct_gap_with_spin_orbit_eV": 1.67}, "ground_state": {"method": "r²SCAN+rVV10", "program": "dft", "energy_above_hull_meV_per_atom": 5, "band_gap_eV": 1.6, "band_gap_with_spin_orbit_eV": 1.35, "magnetic_order": "none"}, "run_times": {"this_property": ["HSE06 single point with band energies (14 atoms, 45 k-points, bands at 6 k-points): 28 s on 16 vCPUs (AMD EPYC).", "HSE06 single point (14 atoms, 12 k-points): 10 s on 16 vCPUs (Intel Xeon).", "HSE06+SOC single point (14 atoms, 12 k-points): 46 s on 16 vCPUs (AMD EPYC).", "Together these used 22 vCPU-minutes."]}}